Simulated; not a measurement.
{"formula": "Gd2CrSbO7", "space_group": "Imma", "property": "magnetic ground state among collinear orders", "method": {"name": "r²SCAN+U (U = 1 eV on Cr)", "program": "dft", "known_error": "On oxides and halides with a U in our tests, it told rightly whether a magnet has a net moment or is an antiferromagnet in 158 of 184, missed measured ordered moments by 0.3 μB on average, and gave an order to 10 of 11 that really have none. Its competing phases and elements may have used any of our builds. Put on one zero, their energies agreed within 0.13 meV per atom in nine of ten, but about one magnetic run in fifty ended in another state."}, "notes": ["The moments are spins alone, and a site's is that within a sphere whose radius is about 0.4 of its atom's shortest bond.", "A label such as Gd1 counts that element's sites, in the structure's order.", "The values with spin–orbit coupling rest on a further run, with no atom moved and the spins started along c. All the others leave it out.", "In our tests on oxides, the gap in r²SCAN with a U missed measured ones by 0.5 eV on average, and was about as often too wide as too narrow."], "caution": "Some of these results are doubtful; see the notes after them.", "structure": {"cell": {"a": 7.253, "b": 7.309, "c": 10.237}, "sites": [["Gd", "4a", 0, 0, 0], ["Gd", "4c", 0.25, 0.25, 0.25], ["Cr", "4d", 0.25, 0.25, 0.75], ["Sb", "4b", 0, 0, 0.5], ["O", "4e", 0, 0.25, 0.1275], ["O", "4e", 0, 0.25, 0.4214], ["O", "4e", 0, 0.25, 0.8367], ["O", "16j", 0.2018, 0.0405, 0.6258]], "relaxed_in": "r²SCAN+U (U = 1 eV on Cr)", "starting_structure": "a calculated one from the Materials Project"}, "values": {"magnetic_order": "ferrimagnetic", "kind_of_order_is_decided_in_this_method": false, "net_moment_μB_per_formula_unit": 10.0, "magnetisation_T": 0.86, "site_moments_μB": {"Gd1": 6.85, "Gd2": [6.83, -6.83], "Cr": 2.49}, "with_spin_orbit": {"sizes_of_spin_moments_μB": {"Gd": 6.81, "Cr": 2.49}, "net_spin_moment_μB_per_formula_unit": 9.97}, "without_it_on_the_same_k_points": {"sizes_of_spin_moments_μB": {"Gd": 6.83, "Cr": 2.49}, "net_spin_moment_μB_per_formula_unit": 10.0}, "list_of_orders": [{"order": "the ground state's order (spins opposed in none of the Cr–Cr pairs at 3.63 Å, none at 6.29 Å, all of the Gd2–Gd2 pairs at 3.63 Å, half of the Gd1–Gd2 pairs at 3.63 Å and none of the Gd1–Gd1 pairs at 3.65 Å)", "energy_meV_per_magnetic_atom": -0.9}, {"order": "spins opposed in none of the Cr–Cr pairs at 3.63 Å, none at 6.29 Å, none of the Gd2–Gd2 pairs at 3.63 Å, all of the Gd1–Gd2 pairs at 3.63 Å and none of the Gd1–Gd1 pairs at 3.65 Å", "energy_meV_per_magnetic_atom": -0.6}, {"order": "spins opposed in none of the Cr–Cr pairs at 3.63 Å, none at 6.29 Å, none of the Gd2–Gd2 pairs at 3.63 Å, half of the Gd1–Gd2 pairs at 3.63 Å and all of the Gd1–Gd1 pairs at 3.65 Å", "energy_meV_per_magnetic_atom": -0.2}, {"order": "parallel spins", "energy_meV_per_magnetic_atom": 0}, {"order": "spins opposed in all of the Cr–Cr pairs at 3.63 Å, none at 6.29 Å, all of the Gd2–Gd2 pairs at 3.63 Å, half of the Gd1–Gd2 pairs at 3.63 Å and all of the Gd1–Gd1 pairs at 3.65 Å", "energy_meV_per_magnetic_atom": 1.4}, {"order": "Cr opposed to Gd", "energy_meV_per_magnetic_atom": 4.2}]}, "measured": ["Measured on Gd2CrSbO7 (alloy, Fd-3m): saturation moment per atom 1.527 μB (1.8 K, magnetisation isotherm)."], "ground_state": {"method": "r²SCAN+U", "program": "dft", "energy_above_hull_meV_per_atom": 0}, "notes_on_the_results": {"notes": ["By their coarse meshes of k-points, the list's energies can be several meV off.", "The magnetic order is undecided, since the lowest states are too close to rank with confidence. One of them has a net moment of 3.0 μB per formula unit, and the values are for another. Gd spins are opposed in all of the Gd2–Gd2 pairs at 3.63 Å and in half of the Gd1–Gd2 pairs at 3.63 Å.", "This is the lowest state found from 29 collinear starts. The list's distances and energies, per Gd or Cr atom, are from rougher runs with fewer k-points, on the structure relaxed from parallel spins. With the full k-points, and relaxed only where that promised a gain, this state lies 0.9 meV per Gd or Cr atom below parallel spins. Relaxing this order promised next to no gain, so its structure is the one to which the parallel start relaxed. In the rougher runs, an opposed order at +1.4 meV per Gd or Cr atom has a gap in r²SCAN+U that is 0.62 eV wider than parallel spins'. The list leaves out further states, from −0.1 up."]}}